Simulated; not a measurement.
{"formula": "TaMn2", "space_group": "P6_3/mmc", "property": "Bader charges", "method": {"name": "r²SCAN, with Bader's analysis of the density", "program": "our DFT code", "known_error": "In our tests on over 100 crystals, our DFT code's and VASP's mean charges of an element differed by 0.01 e in the median, and by about 0.3 e at most, in perchlorates, where our DFT code's match a calculation with all the electrons."}, "notes": ["Sites are numbered by element in the order of the structure's list, and are given only where an element's atoms differ by 0.05 e or more.", "A Bader charge is not an oxidation state: in a salt it's usually smaller, and in an alloy it also counts how the atoms share the space.", "Our own script averages the atoms' charges, and gives any maximum of the density on a bond between two like atoms of a non-metal or metalloid to those atoms.", "Electrons between the atoms, as in an electride, count as an atom's unless the density has a maximum there.", "The values leave out spin–orbit coupling.", "The remaining notes are on the crystal's structure and ground state.", "A non-collinear magnetic order, of which none was calculated, may be lower.", "r²SCAN can give a metal moments that are too large, or that the real one lacks, and can choose the wrong order."], "caution": "The crystal's structure or ground state is in some doubt; see the notes after the results.", "values": {"mean_charges_e": {"Ta": 0.59, "Mn": -0.3}, "charges_of_unlike_sites_e": {"Mn1": -0.35, "Mn2": -0.28}, "mean_basin_volumes_Å3": {"Ta": 16.4, "Mn": 13.2}}, "structure": {"cell": {"a": 4.972, "c": 7.988}, "sites": [["Ta", "4f", "1/3", "2/3", 0.0683], ["Mn", "2a", 0, 0, 0], ["Mn", "6h", 0.8284, 0.6568, 0.25]], "relaxed_in": "r²SCAN", "starting_structure": "a calculated one from the Materials Project"}, "ground_state": {"method": "r²SCAN", "program": "our DFT code", "energy_above_hull_meV_per_atom": 0, "magnetic_order": "antiferromagnetic"}, "notes_on_the_results": {"notes": ["The remaining notes are on the crystal's structure and ground state.", "In its magnetic order, a distortion strains the crystal by up to 1.1% and shifts atoms by up to 0.07 Å, which is averaged out in the structure that is given."]}, "run_times": {"this_property": ["Our DFT code, r²SCAN single point with Bader charges (24 atoms, 240 k-points, spin-polarised): 72 s on 16 vCPUs (AMD EPYC)."]}}